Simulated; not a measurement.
{"material": "amorphous As₂₄Te₇₆", "family": "selector and phase-change alloys", "design": {"base": "Te", "second": "As", "second_percent": 24, "third": null, "third_percent": 0, "fourth": null, "fourth_percent": 0}, "nominal_atomic_percent": {"As": 24.0, "Te": 76.0}, "method": "One cell of this glass. A learned potential (a NEP) made a melt of about 100 atoms at 1400 K. The DFT code then cooled it on r²SCAN+rVV10's own forces, from 1200 to 300 K at 14 K/ps under 0.3 GPa, at Γ, with large-core PAW datasets, a cutoff of 300 eV, a smearing of 0.15 eV, steps of 12 fs and a loose convergence of the electrons. It then relaxed the atoms and the volume at 0 K, with its usual datasets. One cell's values scatter about the glass's. The load was chosen to bring six trial glasses near their measured densities when a learned potential cooled them. So fast a quench leaves more disorder than a real glass has, and the composition may really crystallise or unmix. The DFT code calculated the cells in r²SCAN+rVV10 at Γ, without spin. A cell counts as relaxed if no force is over 0.15 eV/Å. A learned potential proposes how the ions follow a strain or a field, and directions in which it slides are pinned. That can leave one cell's modulus a fifth too high. The moduli are Voigt's averages, an upper bound. Neighbours are counted within 0.4 Å of the sum of their covalent radii but not across four-membered rings, and their means are over the atoms. The mean bond length averages each kind of bond's median. The formation energy is from the elements' crystals, in the same build and at the same cutoff but on their own k-meshes, with no correction. The electrons' responses are plain r²SCAN's. ε∞ and the Born charges are by perturbation theory, on a shifted 2×2×2 mesh. The spectrum is the DFT code's, of independent electrons on a 2×2×2 mesh, with the empty bands raised by HSE06's shift. Tauc's line is fitted where α is 100,000 to 400,000 per cm. The index is at 1550 nm, from that spectrum alone. The index leaves out the defects' absorption, below the Tauc gap or under 0.25 eV in r²SCAN. From that cut up to the foot of the range of Tauc's fit, or to 0.2 eV above the cut if that is higher, ε₂ is capped by a curve of Tauc's form, (1 − cut/E)², which is scaled to meet the spectrum there, so that ε₂ falls to zero with no step. That shape is a choice. The cut, and the share of ε₂ that the cap keeps, are the whole glass's. A nearly gapless cell's index can be a fifth from the others'. In plain r²SCAN this cell's gap is 0.72 eV at Γ, but 0.64 eV on the spectrum's mesh, so a gap at Γ overstates its band gap.", "check_against_measurements": "None of these values has been checked against measurements.", "atoms_in_the_cell": {"As": 24, "Te": 76}, "density_g_per_cm3": 5.291, "youngs_modulus_gpa": null, "mean_coordination": 2.26, "mean_bond_length_angstrom": 2.687, "formation_energy_ev_per_atom": 0.112, "static_dielectric_constant": 19.408, "refractive_index": 3.801, "tauc_gap_ev": 0.872, "bulk_modulus_gpa": null, "shear_modulus_gpa": null, "electronic_dielectric_constant": 13.358, "hse06_gap_between_levels_at_gamma_ev": 1.054, "failures": [], "structure_relaxed_by_dft": {"cubic_cell_side_angstrom": 15.337, "positions_angstrom": {"As": [[11.15, 8.495, 14.175], [5.265, 5.711, 7.867], [4.468, 5.809, 1.011], [1.54, 13.248, 7.861], [13.533, 10.138, 11.432], [10.34, 1.771, 5.949], [12.357, 10.85, 9.361], [12.457, 8.516, 5.825], [4.408, 0.456, 3.823], [6.933, 11.572, 4.79], [11.53, 5.99, 8.858], [14.718, 2.519, 2.45], [0.894, 10.317, 4.49], [0.781, 0.541, 3.051], [5.323, 2.217, 12.063], [8.404, 10.708, 0.267], [4.857, 15.135, 11.939], [7.368, 3.524, 14.854], [5.405, 4.928, 14.189], [9.969, 14.444, 12.821], [15.281, 14.843, 0.878], [0.517, 7.193, 11.606], [5.831, 9.239, 8.137], [2.991, 11.973, 0.224]], "Te": [[6.285, 10.886, 10.097], [8.644, 13.216, 1.106], [1.894, 12.175, 12.195], [11.578, 0.401, 7.834], [8.496, 2.495, 3.229], [8.433, 10.377, 6.578], [1.675, 8.698, 2.56], [2.457, 7.868, 13.352], [14.99, 10.592, 14.668], [14.221, 5.647, 8.646], [9.248, 4.657, 13.308], [11.846, 12.839, 1.385], [14.444, 11.755, 1.78], [13.05, 4.098, 12.11], [7.221, 8.969, 12.431], [5.08, 6.748, 11.612], [11.079, 5.887, 14.957], [7.375, 9.256, 3.577], [9.11, 10.998, 13.108], [3.453, 3.079, 10.447], [0.964, 4.577, 3.117], [11.36, 7.279, 11.135], [2.07, 9.328, 6.652], [4.304, 10.966, 6.8], [0.932, 14.827, 11.748], [1.979, 6.013, 0.146], [13.029, 12.271, 12.842], [7.072, 6.088, 9.723], [6.711, 0.448, 2.572], [11.008, 13.261, 6.864], [10.358, 6.95, 6.338], [13.767, 8.066, 14.511], [8.78, 1.049, 11.513], [2.301, 12.544, 4.174], [0.615, 10.699, 10.338], [10.613, 3.639, 9.546], [10.159, 6.935, 3.595], [0.217, 4.894, 12.848], [10.732, 9.707, 1.124], [2.439, 3.781, 5.326], [6.039, 14.523, 14.209], [7.677, 4.762, 1.759], [14.873, 12.976, 6.097], [5.259, 11.902, 14.133], [8.761, 12.4, 8.46], [14.993, 14.287, 9.385], [13.978, 1.883, 10.739], [3.837, 2.819, 14.138], [11.476, 13.594, 10.846], [4.727, 3.111, 8.012], [12.057, 0.197, 2.285], [9.239, 12.283, 3.653], [7.538, 7.588, 14.978], [4.338, 11.802, 2.482], [5.433, 7.436, 4.312], [8.753, 3.11, 7.589], [6.836, 14.962, 10.206], [10.721, 1.707, 0.362], [14.393, 0.116, 5.049], [12.286, 3.516, 5.514], [2.473, 14.556, 0.026], [5.075, 14.859, 6.2], [10.178, 9.499, 9.915], [13.779, 9.012, 8.054], [11.951, 0.672, 13.488], [6.949, 5.684, 5.857], [14.59, 2.976, 8.206], [14.315, 6.758, 5.198], [14.387, 7.802, 2.622], [4.788, 3.019, 4.15], [11.427, 4.436, 3.08], [2.643, 0.201, 7.302], [0.035, 2.014, 15.295], [3.785, 8.738, 9.989], [5.038, 8.333, 0.553], [1.895, 6.63, 9.409]]}}, "notes_on_the_results": {"why_null": "Values of youngs_modulus_gpa, bulk_modulus_gpa and shear_modulus_gpa that aren't known to be sound are left out."}, "run_times": ["melt and quench on a learned NEP in LAMMPS, and an anneal on PET-MAD-S 1.6, of which only 4 hot melts are used here, 6 runs (100 atoms): 1,026 to 1,107 s each on 4 vCPUs (AMD EPYC).", "r²SCAN+rVV10 dynamics in the DFT code, for one of a quench's four stages, 16 runs (100 atoms): 150 to 212 s each on one H200.", "r²SCAN+rVV10 relaxation, 4 runs (100 atoms): 163 to 483 s each on 8 vCPUs (AMD EPYC).", "r²SCAN optical spectrum and HSE06 levels in the DFT code, 4 runs (100 atoms): 212 to 269 s each on 16 vCPUs (AMD EPYC, Intel Xeon).", "r²SCAN+rVV10 elastic constants in the DFT code, with the ions' moves proposed by the learned potential PET-MAD-S 1.6, 4 runs (100 atoms): 321 to 893 s each on 16 vCPUs (AMD EPYC, Intel Xeon).", "r²SCAN response to a field in the DFT code, 4 runs (100 atoms): 413 to 1,176 s each on 16 vCPUs (AMD EPYC, Intel Xeon).", "r²SCAN+rVV10 force constants in the DFT code, along moves proposed by the learned potential PET-MAD-S 1.6, 4 runs (100 atoms): 145 to 242 s each on 16 vCPUs (Intel Xeon)."]}